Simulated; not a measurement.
{"formula": "Na2Ta4O11", "space_group": "R-3c", "property": "refractive index and optical absorption", "method": {"name": "r²SCAN by independent particles, moved to HSE06's gap, without excitons, local fields, phonons or spin–orbit coupling", "program": "dft", "known_error": "In our tests on 54 crystals with direct gaps over 1.2 eV, it missed the refractive index measured below the gap by 3% on average, while Abbe numbers were about a quarter too high, and absorption near the edge was often only half the measured."}, "notes": ["The onsets share the error of HSE06's gap. In our tests on 35 oxides of early transition metals to which it gave over 4 eV, HSE06's gap was always wider than the measured one, mostly an edge of absorption, by 1.0 eV on average.", "Coordinates of k are in the reciprocal axes of the conventional cell.", "The remaining notes are on the crystal's structure and ground state.", "In a wide-gap oxide of Ti, V, Nb, Ta, Mo or W, the gap in r²SCAN is typically 0 to 15% below the measured edge of absorption, by our tests.", "With spin–orbit coupling a gap in r²SCAN is usually too narrow, so it needn't be nearer the real one than the gap without."], "caution": "The crystal's structure or ground state is in some doubt; see the notes after the results.", "structure": {"cell": {"a": 6.212, "c": 36.685}, "sites": [["Na", "12c", 0, 0, 0.1655], ["Ta", "6b", 0, 0, 0], ["Ta", "18e", 0.3633, 0, 0.25], ["O", "12c", 0, 0, 0.0939], ["O", "18e", 0.752, 0, 0.25], ["O", "36f", 0.0319, 0.2775, 0.5307]], "relaxed_in": "r²SCAN", "starting_structure": "a measured one from the Crystallography Open Database"}, "values": {"refractive_index_at_long_wavelengths": 2.09, "electronic_permittivity": 4.37, "refractive_index_at_589_nm": 2.14, "refractive_index_at_589_nm_by_polarisation": {"across c": 2.12, "along c": 2.2}, "birefringence_at_long_wavelengths": 0.072, "birefringence_at_589_nm": 0.083, "abbe_number": 28, "onset_of_direct_absorption_at_1_per_μm_eV": 5.19, "onset_above_band_gap_eV": 0.14, "onset_of_direct_absorption_at_10_per_μm_eV": 5.28, "direct_absorption_at_589_nm_per_μm": 0, "efficiency_of_an_ideal_solar_cell_0.5_μm_thick_by_direct_absorption_percent": 0.0}, "ground_state": {"method": "r²SCAN", "program": "dft", "energy_above_hull_meV_per_atom": 0, "magnetic_order": "none"}, "notes_on_the_results": {"notes": ["Every transition is moved up by 1.05 eV, which makes the least direct gap 5.18 eV, as in HSE06. The band gap in HSE06 is 5.05 eV, and without phonons nothing is absorbed between the two.", "The transition across r²SCAN's least direct gap, at the zone-boundary point k = (0, 0.5, 1), is weak: its Kane energy 2|p|²/m is 0.26 eV, as a mean over polarisations (0.31 across c and 0.18 along c). The first transition at that point whose mean Kane energy is 1 eV or more lies 0.54 eV higher.", "The polarisations' onsets lie close together: their spread, from where one reaches 1 per μm to where all do, is 0.01 eV.", "Up to 12 eV, the mean ε₂, smoothed by 0.1 eV, has peaks of 7.3 at 6.6 eV and 4.0 at 9.2 eV.", "Spin–orbit coupling, which is left out, narrows the band gap by 0.14 eV, but hardly changes the least direct one.", "The remaining notes are on the crystal's structure and ground state.", "The ground state's band edges weren't searched for again with spin–orbit coupling, so its gap with that may be too wide."]}, "run_times": {"this_property": ["HSE06 single point with band energies (34 atoms, 16 k-points, bands at 2 k-points): 25 s on 16 vCPUs (AMD EPYC).", "r²SCAN single point with independent-particle optics, 2 runs (34 atoms, 49 k-points): 26 s (1 k-point for the optics, 96 empty bands) and 7.8 min (133 empty bands, k·p interpolation between the k-points) on 4 vCPUs (Intel Xeon).", "Together these used 40 vCPU-minutes."]}}